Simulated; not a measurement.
{"step": "Mo(NH2)Cp2* → MoCp2(NH)* + H*", "abbreviations": {"Cp": "cyclopentadienyl, C5H5"}, "face": "β-Mo₂N(001)", "about": "Part of a network of reactions for the thermal atomic layer deposition of Mo2N on itself. The slab was cut from the crystal at rev-vdW-DF2's lattice (a = 4.244, c = 7.987 Å), and is 10.3 Å thick, with its lowest 67% of atoms held and Mo and N outermost. In rev-vdW-DF2 it had the lowest surface energy of 12 endings with the film's own formula, of 8 low-index faces that aren't polar, each in its smallest cell. In rev-vdW-DF2's tests of this slab with Cl, CO and an adatom, a finer k-mesh than the energies' moved an energy of adsorption by up to 0.03 eV (1.3%), a wider cell (where the site was the same) by 0.01 eV (0.4%), and more held layers by 0.01 eV (0.6%), where the percentages are of those energies' mean size. In rev-vdW-DF2 3.5% of the bulk crystal's phonon modes are imaginary, down to 125i cm⁻¹, so it may distort, though this slab didn't. By that functional's static energies this ending would take up more N wherever the film is stable, so a lone fragment here binds to a face that would probably be partly covered. Vibrations are taken on a rigid slab, so by the reduced mass the stretch of a bond to one of its N, other than H's, can be a quarter or more too low. The film is taken to be this form of the crystal, though it may grow in another, or be amorphous.", "method": "Plane-wave PAW DFT in our DFT code. rev-vdW-DF2 made the structures and vibrations, from starts that learned potentials proposed, and r²SCAN+rVV10, optB88-vdW and RPBE are single points on those structures. optB88-vdW is close kin to rev-vdW-DF2, so their agreement shows little, and RPBE has no dispersion, so it binds large fragments too weakly. A star marks what is adsorbed. Each fragment is alone in its cell on a clean face, where a film that grows is crowded and rough. Energies are electronic, with no zero-point energy unless they say so. The slab is Mo108N54, with its lowest 108 atoms held, in a cell of 1.62 nm² by 27.5 Å, with a dipole correction. Its k-mesh is 2×2 shifted for structures and 2×2 shifted for energies, which are extrapolated from a Gaussian smearing of 0.2 eV. Each energy had a search for lower electronic states. rev-vdW-DF2's also tested for a magnet, and the other methods have spin only where it found one. Wavenumbers are with the slab held still, so by the reduced mass the stretch of a bond to one of its atoms is too low, by up to about half where that atom is much the lighter. Reactants and products are each at their lowest found, and apart, from runs that aren't among those timed here. Atoms count as bonded within 1.22 times the sum of their covalent radii plus 0.1 Å, and hollows of different stacking aren't told apart.", "search": "The learned potential PET-MAD began 18 scans and 40 guesses with the bonds half made, and refined the lowest, which it also tried at 24 other places. Another learned potential climbed from 32 copies of the lowest tops. DFT tried 4 of the lowest paths, and a lower one may exist. Moves between sites and conformers are taken to be faster than the step. One calculator jumped between all these structures, which is the likely cause of any warning on its trajectory's energy.", "known_errors": ["Against 15 barriers of small molecules on Ru, Rh, Ir and NiAl, derived from measurements (three are those of functionals that match molecular beams, one of them RPBE), the mean absolute error was 0.41 eV (46% of the mean size) in rev-vdW-DF2, 0.50 (55%) in r²SCAN+rVV10, 0.35 (39%) in optB88-vdW and 0.16 (18%) in RPBE. On average rev-vdW-DF2 put the 7 from the gas 0.56 eV (77%) too low, the 5 splittings on the surface 0.29 eV (31%) too low and the 3 recombinations 0.28 eV (22%) too high. In rev-vdW-DF2, 29 differences between them of over 0.2 eV (0.87 on average) were 58% off, and 86% had the right sign. So rev-vdW-DF2 missed our pass mark (0.2 eV and 25%, with differences under 50% off and 85% right in sign). RPBE met it. Trends between faces are barely tested. No measured case had a halogen, a precursor or a large ligand, or was on Mo or a silicide.", "In all 26 whole reactions that were checked against tabulated enthalpies (of metal halides, carbonyls and RuO₄), all four methods put the way from the gaseous precursor to the film too far uphill, by a mean 1.6 to 1.9 eV a molecule (47% to 57% of the mean size). Their spread doesn't show this error, and how it's shared among the steps is unknown.", "A random 162 steps were searched again on PET-MAD alone, about three times as hard and from another seed. In rev-vdW-DF2 its top was over 0.1 eV lower (about 14% of a typical barrier) in 24, and that much higher in 11. Only 10 of the lower ones were converged saddles that lead to the products, and those were at most 0.5 eV lower.", "As a test of the program alone, VASP made r²SCAN+rVV10 single points on the same structures for 1099 steps of smaller fragments without spin. Its barriers differed from our DFT code's by a mean 0.004 eV (0.6% of their mean size), and by at most 0.03."], "outcome": "The top is a saddle that was converged on DFT's forces, with a negative curvature along its mode. DFT relaxations from its two sides gave the structures before and after it. Those could stop at 0.05 eV/Å, so either may be a shelf and no true minimum.", "top_above_the_reactants_eV": {"rev-vdW-DF2": 1.14, "r²SCAN+rVV10": 1.23, "optB88-vdW": 1.19, "RPBE": 1.17, "range": "0.09 eV, 8% of their mean size (0.09 eV without RPBE)"}, "reaction_energy_eV": {"rev-vdW-DF2": -0.11, "r²SCAN+rVV10": -0.07, "optB88-vdW": -0.08, "RPBE": -0.1, "range": "0.04 eV, of values near zero (0.04 eV without RPBE)", "signs": "agree"}, "rates": {"about": "By transition-state theory, at kT/h over the highest in free energy of the top and the two sides, with no tunnelling, diffusion or count of equivalent paths. Where two fragments meet, a constant is per site, and is to be multiplied by both coverages. The adsorbate's atoms vibrate harmonically on a rigid slab, with imaginary modes and those under 50 cm⁻¹ raised to that, which understates the entropy of what is loosely bound.", "°C": [200, 300, 400], "forward": {"rev-vdW-DF2_zero_point_change_to_the_top_eV": -0.21, "rev-vdW-DF2_prefactor_over_the_top_at_300_°C_per_s": "7.0e+12", "log10_rate_constant_per_s": {"rev-vdW-DF2": [2.9, 4.7, 6.0], "r²SCAN+rVV10": [2.0, 3.9, 5.3], "optB88-vdW": [2.4, 4.3, 5.6], "RPBE": [2.6, 4.5, 5.8], "range": [0.9, 0.8, 0.7], "range_without_RPBE": [0.9, 0.8, 0.7]}}, "backward": {"rev-vdW-DF2_zero_point_change_to_the_top_eV": -0.01, "rev-vdW-DF2_prefactor_over_the_top_at_300_°C_per_s": "8.9e+12", "log10_rate_constant_per_s": {"rev-vdW-DF2": [-0.3, 2.1, 3.7], "r²SCAN+rVV10": [-0.8, 1.6, 3.3], "optB88-vdW": [-0.4, 1.9, 3.6], "RPBE": [-0.5, 1.9, 3.6], "range": [0.5, 0.5, 0.4], "range_without_RPBE": [0.5, 0.5, 0.4]}}}, "in_rev-vdW-DF2": {"apart": {"Mo(NH2)Cp2*": "Mo to 3 Mo and 1 N; C to 1 Mo (×2); C to 2 Mo (×2); H to 1 Mo (×2); N to 1 Mo", "MoCp2(NH)*": "Mo to 2 Mo and 1 N; C to 1 Mo (×2); C to 2 Mo (×2); H to 1 Mo (×2); N to 1 Mo", "H*": "H to 4 Mo"}, "along_the_path": {"before": {"eV_against_the_top_on_the_structures_mesh": -1.05, "parting_N22–H23_Å": 1.03, "bonded": "Mo to 3 Mo and 1 N; C to 1 Mo (×2); C to 2 Mo (×2); H to 1 Mo (×2); N to 1 Mo"}, "top": {"eV_against_the_top_on_the_structures_mesh": 0.0, "parting_N22–H23_Å": 1.4, "bonded": "Mo to 2 Mo and 1 N; C to 1 Mo (×2); C to 2 Mo (×2); H to 1 Mo (×3); N to 1 Mo"}, "after": {"eV_against_the_top_on_the_structures_mesh": -1.03, "parting_N22–H23_Å": 2.89, "bonded": "Mo to 2 Mo and 1 N; C to 1 Mo (×2); C to 2 Mo (×2); H to 1 Mo (×2); N to 1 Mo; H to 3 Mo"}}, "at_the_top": {"bonds_to_the_slab_Å": {"Mo1–N(s)": [2.27], "Mo1–Mo(s)": [2.71, 2.94], "C14–Mo(s)": [2.26], "C16–Mo(s)": [2.26, 2.39], "H17–Mo(s)": [2.07], "C18–Mo(s)": [2.28, 2.35], "H19–Mo(s)": [2.1], "C20–Mo(s)": [2.25], "N22–Mo(s)": [2.07], "H23–Mo(s)": [2.05]}, "own_bonds_Å": {"Mo1–C2": 2.33, "Mo1–C4": 2.28, "C2–C4": 1.43, "Mo1–C6": 2.31, "C4–C6": 1.43, "Mo1–C8": 2.38, "C6–C8": 1.42, "Mo1–C10": 2.4, "C2–C10": 1.42, "C8–C10": 1.43, "Mo1–C12": 2.2, "C12–C14": 1.5, "C14–C16": 1.46, "C16–H17": 1.15, "C16–C18": 1.48, "C12–C20": 1.51, "C18–C20": 1.47, "Mo1–N22": 1.98}, "bader_charge_e": -1.01, "bader_charges_e": {"Mo1": 1.27, "C2": -0.12, "C4": -0.14, "C6": -0.13, "C8": -0.12, "C10": -0.12, "C12": -0.2, "C14": -0.21, "C16": -0.28, "C18": -0.28, "C20": -0.21, "N22": -1.1}, "work_function_eV": {"clean": 4.16, "with_it": 3.56}, "d_band_centre_of_the_bonded_atoms_when_clean_eV": -0.31, "largest_move_of_a_slab_atom_Å": 0.23, "wavenumbers_cm-1": "1305i 59 71 83 120 132 179 196 249 253 275 312 325 340 350 361 378 467 508 560 571 582 607 638 712 716 729 767 780 782 788 798 817 827 864 879 881 901 911 922 943 984 991 995 1019 1037 1038 1052 1075 1109 1142 1146 1195 1228 1236 1257 1286 1352 1357 1405 1410 2437 2535 2913 3044 3062 3081 3130 3133 3144 3153 3382", "structure_Å": "Mo1 0.00 0.00 2.04; C2 0.93 1.03 3.91; H3 0.55 1.98 4.27; C4 0.43 -0.26 4.26; H5 -0.39 -0.47 4.94; C6 1.22 -1.23 3.56; H7 1.12 -2.31 3.62; C8 2.19 -0.53 2.80; H9 3.00 -0.98 2.22; C10 2.02 0.87 3.01; H11 2.63 1.66 2.59; C12 -1.59 1.40 2.65; H13 -1.61 1.40 3.75; C14 -1.27 2.74 2.06; H15 -0.57 3.40 2.56; C16 -2.49 3.27 1.45; H17 -2.76 4.33 1.78; C18 -3.51 2.20 1.47; H19 -4.59 2.45 1.74; C20 -2.92 1.00 2.08; H21 -3.54 0.28 2.64; N22 -1.01 -1.68 1.78; H23 -2.19 -2.04 1.13; H24 -0.90 -2.55 2.32; Mo(s) -0.75 -1.66 -0.28; N(s) -0.81 0.51 -0.02; Mo(s) 1.43 0.48 -0.21; Mo(s) -0.83 2.66 -0.16; Mo(s) -2.88 4.70 -0.26; Mo(s) -4.96 2.64 -0.32; Mo(s) -2.99 0.68 -0.14"}}, "notes": ["Whatever has over nine atoms other than H is in a wider cell than the rest. Each energy is taken against its own cell's clean slab."], "doubts": ["Some of these results are doubtful; see the notes after them."], "notes_on_the_results": {"doubts": ["Mo(NH2)Cp2* has a ring that lies on the slab, and holds its Mo by only one carbon, so it's well on the way to splitting.", "MoCp2(NH)* had the program's warning on its electronic state: density in vacuum.", "MoCp2(NH)* has a ring that lies on the slab, and holds its Mo by only one carbon, so it's well on the way to splitting."]}, "run_times": ["a search for a fragment's poses with the learned potential PET-MAD (186 atoms): 2,774 s on 16 vCPUs (Intel Xeon).", "a search for a step's saddles with the learned potential PET-MAD (186 atoms): 1,792 s on 16 vCPUs (AMD EPYC).", "rev-vdW-DF2 search for a saddle and its ends in our DFT code, with the learned potential PET-MAD choosing the steps, 2 runs (186 atoms): 2,098 to 9,671 s each on 16 vCPUs (AMD EPYC, Intel Xeon).", "rev-vdW-DF2 relaxation of a slab in our DFT code (162 atoms): 446 s on 16 vCPUs (Intel Xeon).", "rev-vdW-DF2 single point on a slab in our DFT code, with a search for lower electronic states, 3 runs (162 to 186 atoms): 73 to 1,008 s each on 16 vCPUs (AMD EPYC, Intel Xeon).", "r²SCAN+rVV10 single point on a slab in our DFT code, with a search for lower electronic states, 2 runs (162 to 186 atoms): 229 to 1,146 s each on 16 vCPUs (AMD EPYC, Intel Xeon).", "optB88-vdW single point on a slab in our DFT code, with a search for lower electronic states, 2 runs (162 to 186 atoms): 88 to 161 s each on 16 vCPUs (AMD EPYC, Intel Xeon).", "RPBE single point on a slab in our DFT code, with a search for lower electronic states, 2 runs (162 to 186 atoms): 68 to 96 s each on 16 vCPUs (AMD EPYC).", "searches for saddles and their ends with a learned potential, and not DFT (186 atoms): 23 s on one shared H100.", "rev-vdW-DF2 force constants of an adsorbate by finite differences in our DFT code, 4 runs (186 atoms): 2,044 to 8,586 s each on 16 vCPUs (Intel Xeon)."]}